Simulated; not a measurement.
{"formula": "VPd2Au2", "space_group": "I4/mmm", "property": "magnetic ground state among collinear orders", "method": {"name": "r²SCAN", "program": "dft", "known_error": "On metals of V to Ni other than oxides and halides in our tests, it told rightly whether a magnet has a net moment or is an antiferromagnet in 82 of 96, made strong magnets' net moments 14% too large on average, and gave moments to 13 of 22 that have no magnetic order. Its competing phases and elements may have used any of our builds. Put on one zero, their energies agreed within 0.13 meV per atom in nine of ten, but about one magnetic run in fifty ended in another state."}, "notes": ["The moments are spins alone, and a site's is that within a sphere whose radius is about 0.4 of its atom's shortest bond.", "The values with spin–orbit coupling rest on a further run, with no atom moved and the spins started along c. All the others leave it out.", "Plain r²SCAN's moments in the antiferromagnetic metals that we tested were about right where the measured ones are large, but 1 to 2 μB too high where those are about 2 μB or less. Plain r²SCAN also gives moments, small or large, to many metals that have no magnetic order."], "caution": "Some of these results are doubtful; see the notes after them.", "values": {"magnetic_order": "antiferromagnetic", "kind_of_order_is_decided_in_this_method": true, "net_moment_μB_per_formula_unit": 0.0, "site_moments_μB": {"V": [1.72, -1.72]}, "with_spin_orbit": {"sizes_of_spin_moments_μB": {"V": 1.68}}, "without_it_on_the_same_k_points": {"sizes_of_spin_moments_μB": {"V": 1.69}}, "list_of_orders": [{"order": "the ground state's order (spins opposed in half of the V–V pairs at 2.82 Å, all at 3.99 Å and half at 10.11 Å)", "energy_meV_per_magnetic_atom": -42}, {"order": "spins opposed in half of the V–V pairs at 2.82 Å, half at 3.99 Å and 1/4 at 10.11 Å", "energy_meV_per_magnetic_atom": -9.3}, {"order": "spins opposed in 1/4 of the V–V pairs at 2.82 Å, half at 3.99 Å and 3/4 at 10.11 Å", "energy_meV_per_magnetic_atom": -6.5}, {"order": "spins opposed in all of the V–V pairs at 2.82 Å, none at 3.99 Å and half at 10.11 Å", "energy_meV_per_magnetic_atom": -0.5}, {"order": "parallel spins", "energy_meV_per_magnetic_atom": 0}]}, "structure": {"cell": {"a": 2.813, "c": 19.96}, "sites": [["V", "2a", 0, 0, 0], ["Pd", "4e", 0, 0, 0.4101], ["Au", "4e", 0, 0, 0.1954]], "relaxed_in": "r²SCAN", "starting_structure": "a calculated one from the Alexandria database"}, "ground_state": {"method": "r²SCAN", "program": "dft", "energy_above_hull_meV_per_atom": 27}, "notes_on_the_results": {"notes": ["By their coarse meshes of k-points, the list's energies can be several meV off.", "Spins are opposed in half of the V–V pairs at 2.81 Å and in all at 3.98 Å. The spins form alternating (101) layers, 2.8 Å apart.", "This is the lowest state found from seven collinear starts. The list's distances and energies, per V, are from rougher runs with fewer k-points, on the structure relaxed from parallel spins. With the two compared states relaxed and with the full k-points, this state lies 53 meV per V below parallel spins. The list leaves out further states, from +7.4 up.", "In its magnetic order, a distortion strains the crystal by up to 0.6% and shifts atoms by up to 0.01 Å, which is averaged out in the structure that is given."]}}